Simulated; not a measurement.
{"formula": "VMn2Zn", "space_group": "P4/mmm", "property": "electric field gradients and quadrupole couplings", "method": {"name": "r²SCAN", "program": "dft", "known_error": "In our tests on 74 crystals, none a known magnet or with a U, 83 quadrupole couplings lay typically 10% from the measured ones, but small ones can be far off, and in four salts with nearly degenerate d orbitals Fe's Mössbauer splittings were mostly 1.6 to 3 times too large."}, "notes": ["The gradients are for atoms at rest. Vzz is the tensor's principal value of largest size. A coupling is the size of eQVzz/h, for the isotope's tabulated quadrupole moment Q (Stone, IAEA, INDC(NDS)-0833, 2021).", "The gradients are those of the magnetic state, whose order, uneven filling of the orbitals or slight distortion can give a site a gradient or an asymmetry that the structure's symmetry forbids. Where it makes a site's atoms differ, the largest is given. An NQR line leaves out the hyperfine field of that order, which would split it.", "The remaining notes are on the crystal's structure and ground state.", "r²SCAN can give a metal moments that are too large, or that the real one lacks, and can choose the wrong order.", "r²SCAN's large moments on Mn made several metals' volumes over 5% too large in our tests."], "caution": "Some of these results are doubtful; see the notes after them.", "structure": {"cell": {"a": 4.22, "c": 3.085}, "sites": [["V", "1a", 0, 0, 0], ["Mn", "2e", 0, 0.5, 0.5], ["Zn", "1c", 0.5, 0.5, 0]], "relaxed_in": "r²SCAN", "starting_structure": "a calculated one from the Alexandria database"}, "values": {"sites": {"V": {"Vzz_1e21_V_per_m2": -0.44, "asymmetry": 0.0, "Vzz_axis": "along c", "isotope": "51V", "quadrupole_coupling_size_MHz": 0.558, "highest_NQR_line_MHz": 0.119}, "Mn": {"Vzz_1e21_V_per_m2": 0.66, "asymmetry": 0.32, "isotope": "55Mn", "quadrupole_coupling_size_MHz": 5.3, "highest_NQR_line_MHz": 1.56}, "Zn": {"Vzz_1e21_V_per_m2": 2.01, "asymmetry": 0.0, "isotope": "67Zn", "quadrupole_coupling_size_MHz": 5.93, "highest_NQR_line_MHz": 1.78}}}, "ground_state": {"method": "r²SCAN", "program": "dft", "energy_above_hull_meV_per_atom": 90, "magnetic_order": "ferrimagnetic"}, "notes_on_the_results": {"notes": ["By Löwdin's projections, V's d orbitals hold 3.97 electrons, and dxy + dx²−y² − (dxz + dyz)/2 − dz² is 0.00, with z along the axis of Vzz. These counts move charge from anions to cations, so they compare only between sites with like neighbours, and to about 0.03 electron. A positive imbalance makes Vzz more positive, but uneven p orbitals, which aren't counted, often outweigh it.", "At Mn and Zn, a coarser mesh of k-points may change the gradient by up to a quarter, or by 0.04 × 10²¹ V/m² where it is small.", "The remaining notes are on the crystal's structure and ground state.", "The crystal lies 90 meV per atom above another structure of this formula, one from our own calculations in space group P4/mmm too but with its atoms arranged differently."]}, "run_times": {"this_property": ["r²SCAN single point with electric field gradients, 2 runs (4 atoms, spin-polarised): 36 s (18,050 k-points) and 39 s (7,056 k-points) on 16 vCPUs.", "r²SCAN single point (4 atoms, 3,630 k-points, spin-polarised): 35 s on 4 vCPUs (AMD EPYC).", "Together these used 22 vCPU-minutes."]}}